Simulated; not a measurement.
{"formula": "In2AlSb3", "space_group": "I-4m2", "property": "self-trapping of a carrier as a small polaron", "of": {"carrier": "hole"}, "method": {"name": "r²SCAN+rVV10 supercell at one k-point, searched from several distortions in PBEsol, with the carrier's self-interaction avoided by taking its energy from an orbital of the distorted, neutral cell and its forces from a run with a twentieth of it", "program": "VASP 6.6.1, with our DFT code for the permittivities", "known_error": "In 34 cases in oxides and halides, of which only three were free holes, it agreed with measurement on whether a carrier traps itself."}, "notes": ["A starting distortion around a single atom was calculated for Sb and In, and for no other element.", "The values leave out spin–orbit coupling.", "The remaining notes are on the crystal's structure and ground state.", "Without spin–orbit coupling, a narrow gap in r²SCAN+rVV10 of a compound of Sb, Te, Hg or Tl can be too wide as well as too narrow.", "With spin–orbit coupling a gap in r²SCAN+rVV10 is usually too narrow, so it needn't be nearer the real one than the gap without."], "values": {"trapping_energy_eV": 0.0}, "structure": {"cell": {"a": 4.519, "c": 19.214}, "sites": [["In", "4e", 0, 0, 0.3365], ["Al", "2a", 0, 0, 0], ["Sb", "2c", 0, 0.5, 0.25], ["Sb", "4f", 0, 0.5, 0.5762]], "relaxed_in": "r²SCAN+rVV10", "starting_structure": "a calculated one, made by putting other elements into a structure from the Materials Project or the Crystallography Open Database and relaxing it with the learned potential PET-OMat"}, "ground_state": {"method": "r²SCAN+rVV10", "program": "our DFT code", "energy_above_hull_meV_per_atom": 8, "magnetic_order": "none"}, "notes_on_the_results": {"notes": ["The supercell has 54 atoms, and its images lie 13.6 Å apart. In that cell, at one mean-value k-point, away from Γ, VASP relaxed three starting distortions with PBEsol, in which none bound the hole, and then the likeliest of them with r²SCAN+rVV10. In r²SCAN+rVV10, at that k-point, the undistorted cell's highest filled orbital is 77% on Sb and 21% on In, counting only what lies within spheres about the atoms.", "No self-trapped hole was found. From the likeliest starting structure it spread too far to count as localised in both functionals, even when the forces that it exerts on the atoms were artificially increased. So the trapping energy is given as 0. A large polaron, wider than the cell, isn't ruled out."]}, "run_times": {"this_property": ["Our DFT code, r²SCAN single point, 2 runs (6 atoms): 7 s (75 k-points) and 12 s (243 k-points) on 4 vCPUs (AMD EPYC).", "Our DFT code, r²SCAN single point with band energies, 2 runs (6 atoms, 147 k-points): 8 s (bands at 3 k-points) and 18 s (bands at 65 k-points) on 4 vCPUs (AMD EPYC).", "Our DFT code, r²SCAN DFPT Γ-point phonons, permittivity and Born charges with their ground state (6 atoms, 243 k-points, further k-points of its own for the field's response): 49 s on 16 vCPUs (AMD EPYC)."]}}